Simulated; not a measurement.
{"title": "Diffusion of Bi through Nb, by vacancies", "series": ["Bi in elemental metals, on the host's site", "Guests in Nb, on the host's site"], "method": "Plane-wave PAW DFT in our DFT code, in a neutral periodic cell of the ideal crystal, of fixed size, at 0 K, with no zero-point energy or spin–orbit coupling. The learned potential PET-OMat-S 1.0 proposed starting structures, and gives none of the values. r²SCAN relaxed them with quicker settings: a 2×2×2 k-mesh, a smearing of 0.2 eV, coarser grids, larger cores for a host's late metals, and plane waves that fade out around 390 eV. r²SCAN's energies are single points at those structures, on a 5×5×5 mesh (interpolated from a coarser one) with that cutoff at 390 eV and a search for lower electronic and magnetic states, and are extrapolated from a smearing of 0.1 eV to none. PBEsol, RPBE and optB86b-vdW gave single points on the coarse mesh, with spin only where r²SCAN has moments and with those structures stretched to each one's own lattice, and take r²SCAN's correction for the mesh.", "search": "The potential found 3 forms and tried 18 paths between them. r²SCAN then made 4 relaxations, screened the saddles that could matter by single points, and made 3 climbing-image elastic bands, from bent starts. No saddle's vibrations were calculated. The search allows one vacancy, within 5.2 Å of the guest, and at most one host atom on a wrong site, so it leaves out clusters of vacancies. This is diffusion through the perfect lattice, while in a real film grain boundaries are often much faster.", "definitions": "The migration barrier is the highest saddle of the lowest path found on which the guest can travel without end, over the defect's lowest form. The pair has to travel as a whole, so the vacancy must also get round the guest, or leave it and come back. A binding energy is positive where the two attract. The activation energies are the highest saddle over the lone guest on its site, with and without the cost of making the vacancy, and hold at low temperature while few guests are paired. But where a vacancy costs less than the binding energy, most guests on these sites are paired in equilibrium, so the one with equilibrium vacancies counts from the pair, and equals the migration barrier. Clusters aren't allowed for. A guest that prefers another sort of site has to pay that difference too. A removed host atom joins the host. A relaxation volume is by how much the defect would swell a free crystal, and directions are on the conventional cell's three axes.", "known_errors": "Against measurements, the main method's activation energies were 7% off on average (0.23 eV, and at worst 32% too low, for Pt in Pt) for self-diffusion in 9 metals, and 6% off on average (0.22 eV, and at worst 17% too high, for Al in Zr) for 14 solutes in Ni, W, Ti and Zr. Differences between guests in one host were off by 0.28 eV, which is 74% of their mean size, and 10 of the 11 over 0.3 eV had the right sign. That misses our mark for the differences. The barrier wasn't checked apart from the other terms. In tests, a final mesh 1.6 times as dense moved 9 barriers by 0.01 eV on average (0.4% of their size, and 0.03 eV at most), and 21 vacancies' formation energies by 0.03 eV on average (1.4% of their size, and 0.13 eV at most). Cells of twice the size moved 14 barriers by 0.09 eV on average (3.0% of their size, and 0.39 eV at most), and 12 vacancies' formation energies by 0.07 eV on average (2.3% of their size, and 0.29 eV at most). VASP in our DFT code's place moved 7 barriers by 0.01 eV on average (0.3% of their size, and 0.02 eV at most), and 4 vacancies' formation energies by 0.01 eV on average (0.3% of their size, and 0.02 eV at most). The search can miss a lower path or form. Of 53 routes that a test searched again, twice as hard and with other potentials, 4 ended with a saddle or a resting form over 0.1 eV lower, and 2 with one that much higher, by up to 23% of the barrier. Binding energies are less sure in proportion. The denser mesh moved 7 of them by 0.03 eV on average (9% of their size, and 0.06 eV at most), and the larger cells moved 10 by 0.04 eV (10%, and 0.14 eV at most).", "host": {"name": "Nb", "structure": "body-centred cubic", "space_group": "Im-3m (229)", "r²SCAN lattice constants, Å": [3.304, 3.304, 3.304], "r²SCAN bulk modulus, GPa": 175, "supercell": "108 sites, at least 14.02 Å from their images"}, "values": {"migration barrier, eV": {"r²SCAN": 0.92, "PBEsol": 0.92, "RPBE": 0.86, "optB86b-vdW": 0.9}, "vacancy's formation energy, eV": {"r²SCAN": 2.79, "PBEsol": 2.86, "RPBE": 2.61, "optB86b-vdW": 2.8}, "activation energy with equilibrium vacancies, eV": {"r²SCAN": 3.21, "PBEsol": 3.22, "RPBE": 2.96, "optB86b-vdW": 3.16}, "binding energy of the lowest pair, eV": {"r²SCAN": 0.5, "PBEsol": 0.56, "RPBE": 0.51, "optB86b-vdW": 0.55}, "activation energy at a fixed concentration of vacancies, eV": {"r²SCAN": 0.42, "PBEsol": 0.36, "RPBE": 0.35, "optB86b-vdW": 0.36}, "r²SCAN binding energy of a pair 4.67 Å apart, partly with the quicker settings, eV": -0.11, "the path's highest hop that moves the guest": {"in which": "the guest moves 2.49 Å", "its top over the lowest pair, eV": {"r²SCAN": 0.58, "PBEsol": 0.49, "RPBE": 0.43, "optB86b-vdW": 0.47}}, "directions": "That barrier is for travel in all three dimensions.", "agreement": "r²SCAN, PBEsol, RPBE and optB86b-vdW put the migration barrier from 0.86 to 0.92 eV, a spread of 7% of r²SCAN's value."}, "rates": {"about": "Each is log₁₀ of a rate in s⁻¹, as ν exp(−E/kT) with that functional's energy. ν is 2.7 THz, the frequency in a sine-shaped well of the limiting hop's r²SCAN height, length and mass. That leaves out the entropy and the number of equivalent hops, which can add two or more decades, and an error of 0.1 eV is 0.75 decades at 400 °C.", "one pair's passages over the highest saddle": {"100 °C": {"r²SCAN": 0.0, "PBEsol": 0.0, "RPBE": 0.7, "optB86b-vdW": 0.2}, "400 °C": {"r²SCAN": 5.5, "PBEsol": 5.5, "RPBE": 6.0, "optB86b-vdW": 5.7}, "800 °C": {"r²SCAN": 8.1, "PBEsol": 8.1, "RPBE": 8.4, "optB86b-vdW": 8.2}}, "one guest atom's, with equilibrium vacancies": {"100 °C": {"r²SCAN": -30.9, "PBEsol": -31.1, "RPBE": -27.6, "optB86b-vdW": -30.2}, "400 °C": {"r²SCAN": -11.6, "PBEsol": -11.7, "RPBE": -9.8, "optB86b-vdW": -11.2}, "800 °C": {"r²SCAN": -2.6, "PBEsol": -2.7, "RPBE": -1.5, "optB86b-vdW": -2.4}}}, "the lowest form, in r²SCAN": {"form": "The guest is on a site of Nb, 0.19 Å from its centre. Empty site: Nb (2.7 Å from the guest).", "guest's nearest atoms' distances, Å": {"Nb": [2.95, 2.95, 2.95, 3.0, 3.0, 3.0, 3.07, 3.19, 3.19, 3.19, 3.41, 3.41, 3.41]}, "guest's Bader charge, e": -0.9, "guest's Bader volume, Å³": 26.7, "guest's moment, μB": 0.0, "relaxation volume, Å³": -2.1, "atoms around the guest (x y z from it, Å)": "Nb -1.88 1.61 -1.61; Nb 1.60 1.61 1.89; Nb 1.60 -1.89 -1.61; Nb -1.78 -1.79 -1.62; Nb -1.78 1.62 1.79; Nb 1.62 -1.79 1.79; Nb -1.78 -1.77 1.77; Nb -0.06 3.19 0.06; Nb 3.19 -0.07 0.07; Nb -0.06 -0.06 -3.19; Nb -3.41 -0.09 0.09; Nb -0.10 -0.10 3.41; Nb -0.10 -3.41 0.10"}, "the highest saddle, in r²SCAN": {"on a hop in which": "an atom of Nb moves 2.68 Å", "that atom's nearest atoms' distances, Å": {"Nb": [2.75, 2.78, 2.78, 2.83, 2.83, 2.91, 3.42, 3.5, 3.53, 3.53, 3.53], "Bi": [3.47]}, "guest's nearest atoms' distances, Å": {"Nb": [2.94, 2.96, 2.96, 2.99, 2.99, 3.01, 3.08, 3.19, 3.21, 3.21, 3.39, 3.44, 3.44, 3.47]}, "guest's Bader charge, e": -0.89, "guest's Bader volume, Å³": 26.0, "guest's moment, μB": 0.0, "relaxation volume, Å³": -2.0, "atoms around the guest (x y z from it, Å)": "Nb 1.60 1.61 1.87; Nb -1.86 1.62 -1.64; Nb 1.63 -1.85 -1.63; Nb -1.82 1.57 1.77; Nb 1.57 -1.82 1.77; Nb -1.78 -1.79 -1.65; Nb -1.82 -1.82 1.71; Nb -0.04 -0.04 -3.18; Nb 3.21 -0.17 0.07; Nb -0.18 3.21 0.06; Nb -0.12 -0.13 3.38; Nb -0.13 -3.43 0.04; Nb -3.44 -0.13 0.04; Nb 2.38 2.39 -0.82"}, "path": {"about": "Energies here are r²SCAN's with the quicker settings, over form A, which is the lowest with the final ones. These hops can be repeated without end, and each round advances the guest by 0.95 Å along [1 -1 1] on average.", "forms": {"A": {"energy, eV": 0.0, "form": "The guest is on a site of Nb, 0.19 Å from its centre. Empty site: Nb (2.7 Å from the guest)."}, "B": {"energy, eV": 0.61, "form": "The guest is on a site of Nb, 0.03 Å from its centre. Empty site: Nb (4.6 Å from the guest)."}}, "hops": [{"from": "A", "to": "B", "in which": "an atom of Nb moves 2.68 Å", "top, eV": 0.98}, {"from": "B", "to": "A", "in which": "an atom of Nb moves 2.68 Å", "top, eV": 0.98}, {"from": "A", "to": "A", "in which": "the guest moves 2.49 Å", "top, eV": 0.58}]}, "run_times": ["r²SCAN relaxation of the perfect supercell, in our DFT code (108 atoms): 98 s on 16 vCPUs (AMD EPYC).", "r²SCAN single points at the full cutoff, on the fine mesh with a search for lower electronic states, and on the coarse mesh, in our DFT code, 2 runs (107 to 108 atoms): 810 to 901 s each on 16 vCPUs (AMD EPYC).", "single points in PBEsol, RPBE, optB86b-vdW, in our DFT code, 2 runs (107 to 108 atoms): 170 to 197 s each on 8 vCPUs (AMD EPYC).", "relaxations of a reference crystal or molecule in each functional, in our DFT code, 4 runs (1 to 6 atoms): 5 to 50 s each on 8 vCPUs (AMD EPYC, Intel Xeon 6975P-C).", "a search for forms and paths with the learned potential PET-OMat-S 1.0, which only proposes structures (107 atoms): 203 s on 8 vCPUs (AMD EPYC).", "a stretch of the search for the lowest path, which is many r²SCAN relaxations and elastic bands, in our DFT code (107 atoms): 66 s on one H100.", "r²SCAN single points at the full cutoff, on the fine mesh with a search for lower electronic states, and on the coarse mesh, in our DFT code, 5 runs (107 to 108 atoms): 34 to 41 s each on one H100.", "single points in PBEsol, RPBE, optB86b-vdW, in our DFT code, 2 runs (107 to 108 atoms): 12 to 23 s each on one H100.", "a search for single sites' forms with the learned potential PET-OMat-S 1.0, which only proposes structures, 2 runs (107 to 108 atoms): 34 to 119 s each on 4 vCPUs (AMD EPYC, Intel Xeon).", "r²SCAN relaxations of one site, in our DFT code, 2 runs (107 to 108 atoms): 88 to 150 s each on 8 vCPUs (AMD EPYC, AMD EPYC 9755)."]}